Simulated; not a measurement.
{"formula": "Zr4Ru7Ge6", "space_group": "Im-3m", "property": "optical response and colour of a metal", "method": {"name": "r²SCAN", "program": "dft", "known_error": "In our tests on 21 metals, its reflectance near 633 nm missed the measured one by 4 percentage points in the median, but by 19 to 28 in copper, TiN and AuAl₂, and in an earlier test by 38 in VN."}, "notes": ["The spectrum is that of independent particles, without local fields or spin–orbit coupling. The free electrons' damping isn't calculated, but taken as 0.1 eV. The transitions between bands are smeared by 0.1 eV, and their lifetimes, which would smooth peaks and dips, are left out.", "A reflectance is a flat surface's at normal incidence, and the colour is that of its mirror reflection in daylight. They and ε are means over polarisations. The film is free-standing and has that mean ε, and the sunlight is AM1.5G. The sphere is far smaller than the wavelength, and a value for a range is a mean over photon energy. The dip is the lowest clear local minimum from 390 to 750 nm, and its place is only rough."], "caution": "Some of these results are doubtful; see the notes after them.", "structure": {"cell": {"a": 8.137}, "sites": [["Zr", "8c", 0.25, 0.25, 0.25], ["Ru", "2a", 0, 0, 0], ["Ru", "12d", 0.25, 0, 0.5], ["Ge", "12e", 0.3094, 0, 0]], "relaxed_in": "r²SCAN", "starting_structure": "a calculated one from the Alexandria database"}, "values": {"unscreened_plasma_energy_of_free_electrons_eV": null, "lowest_plasmon_eV": null, "interband_onset_eV": null, "reflectance_percent": {"450 nm": 51, "550 nm": 61, "633 nm": 59, "650 nm": 58}, "permittivity_at_633_nm": {"ε1": 23, "ε2": 37}, "dip_in_reflectance": {"wavelength_nm": 460, "reflectance_percent": 50}, "interband_ε2": {"0.5 eV": 26, "0.75 eV": 52, "1 eV": 29, "1.25 eV": 20, "1.5 eV": 20, "2 eV": 38, "3 eV": 22, "5 eV": 11}, "colour_CIELAB": {"L*": 81, "a*": -2, "b*": 7, "C*": 8}, "sunlight_absorbed_by_an_opaque_piece_percent": 45, "daylight_through_a_10_nm_film_percent": 12, "absorption_of_a_small_sphere_in_water_um2_per_um3": {"400 to 700 nm": 8.4, "700 to 1350 nm": 2.8}, "mean_interband_ε2_from_800_to_2500_nm": 30}, "ground_state": {"method": "r²SCAN", "program": "dft", "energy_above_hull_meV_per_atom": 0, "magnetic_order": "none"}, "notes_on_the_results": {"notes": ["In this method it is a semimetal, whose few free carriers depend on how the Fermi level is smeared. Their plasma energy comes out about 0.9 eV, which is too rough to count as a value, and the plasmon gets none either.", "Up to 8 eV, the mean ε₂ of the transitions between bands has local peaks of 52 at 0.8 eV and 38 at 2.1 eV. It is already over 1 at 0.3 eV, the lowest energy that is looked at, so no onset is given.", "The absorption of a small sphere of it in water has no strong, clear peak between 0.5 and 5 eV, but rises to 49 μm² per μm³ by 5 eV. The sphere's plasmon needs ε₁ near −3.5 and a small ε₂."]}, "run_times": {"this_property": ["r²SCAN single point with independent-particle optics (17 atoms, 6×6×6 k-mesh, 261 bands, k·p interpolation between the k-points): 2.3 min on 4 vCPUs (Intel Xeon)."]}}